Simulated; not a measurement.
{"formula": "Sc2Se", "space_group": "Pnma", "property": "band gap", "method": {"name": "HSE06, without phonons or spin–orbit coupling", "program": "dft", "known_error": "In our tests HSE06 left no gap in two magnets that are measured to have one of about 1 eV or more."}, "notes": ["The calculation keeps the crystal's symmetry, so it could miss a gap that needs orbitals or charges to order, or atoms to pair."], "caution": "The crystal's structure or ground state is in some doubt; see the notes after the results.", "structure": {"cell": {"a": 19.612, "b": 3.682, "c": 10.243}, "sites": [["Sc", "4c", 0.0149, 0.25, 0.1134], ["Sc", "4c", 0.1112, 0.25, 0.8435], ["Sc", "4c", 0.1604, 0.25, 0.5409], ["Sc", "4c", 0.2632, 0.25, 0.2711], ["Sc", "4c", 0.3535, 0.25, 0.5846], ["Sc", "4c", 0.4673, 0.25, 0.8836], ["Se", "4c", 0.1241, 0.25, 0.2864], ["Se", "4c", 0.2388, 0.25, 0.9833], ["Se", "4c", 0.4299, 0.25, 0.1456]], "relaxed_in": "r²SCAN", "starting_structure": "a guess, made by putting other elements into another crystal's structure, and relaxing or resizing it with learned potentials"}, "values": {"band_gap_eV": 0.0, "sizes_of_the_largest_moments_within_atomic_spheres_μB": {"Sc": 0.17}}, "ground_state": {"method": "r²SCAN", "program": "dft", "energy_above_hull_meV_per_atom": 25, "band_gap_eV": 0.0, "magnetic_order": "ferromagnetic", "kind_of_order_is_decided_in_this_method": false}, "notes_on_the_results": {"notes": ["Neither spin has a gap at the Fermi level in HSE06.", "The remaining notes are on the crystal's structure and ground state.", "The magnetic order is undecided, since the lowest states are too close to rank with confidence. DFT often gives a metal weak moments that the real one lacks, so this one's may not be real."]}, "run_times": {"this_property": ["HSE06 single point with band energies (36 atoms, 10 k-points, bands at 11 k-points, spin-polarised): 2.9 min on 32 vCPUs (AMD EPYC)."]}}